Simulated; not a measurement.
{"formula": "CuGaSeS", "space_group": "I2_12_12_1", "property": "point defect", "of": {"defect": "S vacancy"}, "method": {"name": "r²SCAN supercell at one k-point, searched from several starting structures in PBEsol, corrected for its size, and set against HSE06's band edges", "program": "VASP 6.6.1, with our DFT code for the band edges and the permittivity, and pydefect 0.10.1 for the correction", "known_error": "Seven anion vacancies' levels were 0.6 eV from measured ones on average; formation energies were 0.5 eV off for Schottky and Frenkel pairs, nearly all in halides, and a like calculation of neutral oxygen vacancies was 0.8 eV off."}, "notes": ["Charges from +2 to −2 were calculated, in a supercell of 48 atoms whose images lie 10.2 Å apart. There, at one mean-value k-point, away from Γ, VASP relaxed 13 defect structures with PBEsol, and then, with r²SCAN, the best at each charge that the defect held. A relaxation stops, often at its first step in the second functional, once it is predicted to gain under 4 meV more in the first or 8 meV in the second, and that gain is counted. One that runs out of steps may have up to 50 meV left. The size correction (after Kumagai and Oba) uses a static permittivity of 10.4 to 11.2 by axis.", "The remaining notes are on the crystal's structure and ground state.", "r²SCAN puts Cu's and Ag's filled d levels too high, so such a compound's gap is typically 0.6 to 1.1 eV too narrow, and can close."], "caution": "Some of these results are doubtful; see the notes after them.", "structure": {"cell": {"a": 5.437, "b": 5.477, "c": 10.821}, "sites": [["Cu", "4c", 0, 0.25, 0.1101], ["Ga", "4c", 0, 0.25, 0.6216], ["Se", "4a", 0.7593, 0, 0.25], ["S", "4b", 0.25, 0.9949, 0]], "relaxed_in": "r²SCAN", "starting_structure": "a calculated one from the Materials Project"}, "values": {"host_band_gap_eV": 1.74, "stable_charges": null, "transition_levels": [{"charges": "+2/0", "above_valence_band_eV": 0.19, "below_conduction_band_eV": 1.56}, {"charges": "0/-1", "above_valence_band_eV": null, "below_conduction_band_eV": null}, {"charges": "-1/-2", "above_valence_band_eV": null, "below_conduction_band_eV": null}], "formation_energy_with_fermi_level_at_valence_band_top_eV": {"+2": 1.4, "0": 1.77, "-1": null, "-2": 4.62}, "formation_energy_with_fermi_level_in_mid_gap_eV": null, "growth_for_these_energies": {"favours_the_defect": "most", "chemical_potentials_from_elements_at_0_K_eV": {"S": -1.19}, "in_equilibrium_with": ["the phases into which the crystal would decompose, in its place", "elemental Cu", "solid CuGaS₂ from the Materials Project", "solid CuGaSe₂ from the Materials Project", "solid GaSe from the Materials Project"]}, "opposite_growth": {"chemical_potentials_from_elements_at_0_K_eV": {"S": -0.28}, "in_equilibrium_with": ["the phases into which the crystal would decompose, in its place", "elemental Se", "solid CuGaS₂ from the Materials Project", "solid CuGaSe₂ from the Materials Project"], "adds_to_formation_energy_eV": 0.91}, "unpaired_electrons": {"+2": 0, "0": 0, "-1": 1, "-2": 0}}, "ground_state": {"method": "r²SCAN", "program": "our DFT code", "energy_above_hull_meV_per_atom": 8, "magnetic_order": "none"}, "notes_on_the_results": {"notes": ["Aligned by the mean electrostatic potential, HSE06's valence-band top lies 0.64 eV below r²SCAN's, and its conduction-band bottom 0.19 eV above r²SCAN's, whose gap is 0.91 eV with the supercell's settings. Unless it is said below, a deep level stays put while those edges move, so its depth changes by that edge's shift.", "The level (+2/0) takes more than one electron at once (negative U), and there the charge +1 lies 1.04 eV higher with its electron self-trapped (and its self-interaction taken out).", "At a charge of +2, its 2 nearest Cu (at first 2.28 Å away) move about 0.65 Å outwards, and its 2 nearest Ga (at first 2.32 Å away) move about 0.7 Å outwards. At a charge of 0, its 2 nearest Cu (at first 2.28 Å away) move about 0.6 Å outwards, and its 2 nearest Ga (at first 2.32 Å away) move about 0.45 Å inwards. At a charge of −2, its 2 nearest Cu (at first 2.28 Å away) move about 0.7 Å inwards, and its 2 nearest Ga (at first 2.32 Å away) move about 0.45 Å inwards.", "These energies put the crystal 8 meV per atom above its competing phases of other formulas, which is within the functional's error, so it is taken as level with them, which narrows the chemical potentials' range or fixes them.", "The following capture's numbers are only for information, and aren't settled, since the energy of one of its two charges isn't. At a charge of −2 the defect can capture a hole from the valence-band top, which frees 1.24 eV. Its luminescence isn't settled, since with the atoms held the charge of −1 came out below its relaxed state, so these numbers are only for information. The relaxation is −0.21 eV within the cell, and −0.18 eV with the correction for its size, which would put the emission's peak at 1.42 eV. This capture is at the level (−1/−2), 1.24 eV above the valence-band top and 0.50 eV below the conduction-band bottom. That isn't among the levels above, since the state at a charge of −1 misses being stable by 0.18 eV where it comes nearest. In that state, with one unpaired electron and 43% of the atoms' spin on two Ga, its 2 nearest Cu (at first 2.28 Å away) move about 0.45 Å outwards, and its 2 nearest Ga (at first 2.32 Å away) move about 0.5 Å inwards.", "That near the valence-band top, and at so high a charge, (+2/0) may not lie in the gap at all, given the error of the correction for the cell's size.", "At a charge of −1 the search missed a lower structure, that of the next charge, so its energy and levels aren't settled. That charge may be the lowest in mid-gap, so the energy there isn't settled. A separate search, for the crystal's doping limits, found this defect lower, with a formation energy at the valence-band top of 3.00 eV at a charge of −1. So which charges are stable isn't settled, nor is any level or energy that this undercuts.", "These numbers aren't settled, and are only for information. The charges that came out stable are +2, 0 and −2. With the Fermi level at the valence-band top, the formation energy came out at 3.38 eV at a charge of −1. Counted from the valence-band top, the runs put the level (0/−2) at 1.42 eV. In mid-gap the formation energy came out at 1.77 eV.", "With the Fermi level at the valence-band top, the formation energy is 2.62 eV at a charge of +1. By these runs that charge is never stable.", "The level (+2/0) lies inside r²SCAN's own valence band, and would leave the gap if it moved with that edge to HSE06's."]}, "run_times": {"this_property": ["Our DFT code, r²SCAN single point (8 atoms, 72 k-points): 7 s on 4 vCPUs (Intel Xeon 6975P-C).", "Our DFT code, HSE06 single point with band energies (8 atoms, 5×5×5 k-mesh, bands at 1 k-point): 80 s on 16 vCPUs (AMD EPYC).", "Our DFT code, r²SCAN single point with band energies (8 atoms, 128 k-points, bands at 4 k-points): 19 s on 4 vCPUs (AMD EPYC).", "Our DFT code, r²SCAN DFPT Γ-point phonons, permittivity and Born charges with their ground state (8 atoms, 128 k-points, 10×10×10 k-mesh for the density and further k-points of its own for the field's response): 81 s on 16 vCPUs (AMD EPYC).", "pydefect, finite-size charge corrections, 19 runs: 2 to 3 s each on 4 vCPUs (AMD EPYC), summing to 42 s.", "Its runs, timed or not, include those on the perfect crystal, and any on an element, but not those behind its hull of competing phases."]}}